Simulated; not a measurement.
{"formula": "PuNi2", "space_group": "Fd-3m", "property": "relaxed structure and formation energy", "method": {"name": "r²SCAN", "program": "dft", "known_error": "On compounds of Pa to Cm in our tests, with or without rVV10, it missed over 50 measured formation enthalpies by 0.07 to 0.08 eV per atom and 147 volumes by 2.2% on average. Its competing phases and elements may have used any of our builds."}, "notes": ["A learned potential took the relaxation's first steps, and DFT finished it. No distortion of lower symmetry was looked for, except any that an order of spins or orbitals brings, so the crystal may be unstable against one.", "In our tests the cohesive energies of 22 transition metals missed by 0.4 eV per atom on average, and a compound carries its elements' errors in proportion.", "In our tests the cohesive energies of Th to Cm missed by up to 1 eV per atom.", "The density takes Pu's mass number as 244.", "The states at the Fermi level are averaged over about 0.1 eV.", "A partly filled 5f shell has several states in r²SCAN, and a calculation can end in one that is up to 0.1 eV per atom above the lowest, with another gap and another ranking of the magnetic orders. In our tests, r²SCAN's volumes for metals with moments on plutonium ran from 6% too small to 10% too large.", "The moments on plutonium are the spins alone, without the orbital moment, which opposes the spin and is usually as large or larger. The real moments on plutonium, and their order, may be quite different, and in many such metals they vanish. With five 5f electrons plutonium's real moment is about 1 μB at most, and with six it is zero, so a larger spin here doesn't mean a larger real moment.", "Plutonium has no stable isotope, so this crystal is radioactive.", "DFT can miss strong correlation in the 5f bands of plutonium, so the real states at the Fermi level may be quite different.", "r²SCAN can give a metal moments that are too large, or that the real one lacks, and can choose the wrong order."], "caution": "Some of these results are doubtful; see the notes after them.", "structure": {"origin_choice": 2, "cell": {"a": 7.092}, "sites": [["Pu", "8a", 0.125, 0.125, 0.125], ["Ni", "16d", 0.5, 0.5, 0.5]], "relaxed_in": "r²SCAN", "before_relaxation": {"source": "a measured one from the Crystallography Open Database", "space_group": "Fd-3m", "origin_choice": 2, "cell": {"a": 7.16}, "sites": [["Pu", "8a", 0.125, 0.125, 0.125], ["Ni", "16d", 0.5, 0.5, 0.5]]}}, "values": {"formation_energy_eV_per_atom": -0.304, "energy_above_hull_meV_per_atom": 0, "cohesive_energy_eV_per_atom": 4.49, "band_gap_eV": 0.0, "states_at_fermi_level_per_eV_per_atom": 0.51, "unenhanced_sommerfeld_coefficient_mJ_per_K2_per_mol_of_atoms": 1.2, "density_g_per_cm3": 13.46, "volume_Å3_per_atom": 14.86, "magnetic_order": "antiferromagnetic", "kind_of_order_is_decided_in_this_method": true, "net_moment_μB_per_formula_unit": 0.0, "formation_energy_with_spin_orbit_eV_per_atom": -0.33, "band_gap_with_spin_orbit_eV": 0.0, "states_at_fermi_level_with_spin_orbit_per_eV_per_atom": 0.66, "dimensions_of_bonding": 3, "is_polar": false, "nearest_neighbours_Å": {"Ni–Ni": 2.51, "Pu–Ni": 2.94}, "neighbours": {"Pu": "12 Ni at 2.94 Å and 4 Pu at 3.07 Å", "Ni": "6 Ni at 2.51 Å and 6 Pu at 2.94 Å [icosahedron]"}, "lowest_mixture_of_other_formulas": [{"formula": "PuNi3", "space_group": "R-3m", "share_of_atoms": 0.667, "formation_energy_eV_per_atom": -0.255, "structure_is_from": "the Materials Project"}, {"formula": "PuNi", "space_group": "Cmcm", "share_of_atoms": 0.333, "formation_energy_eV_per_atom": -0.205}], "energy_above_that_mixture_meV_per_atom": -66}, "measured": ["Measured at an unlisted temperature: a = 7.160 Å (Runnalls, Canadian Journal of Chemistry 34, 133, 1956; COD 1522812). The relaxed volume is 2.8% smaller.", "Measured: density 13.1 g/cm³ (Cu2Mg type, X-ray).", "Measured: volume 15.29 Å³/atom (diffraction)."], "notes_on_the_results": {"notes": ["The values with spin–orbit coupling rest on a further run, with no atom moved and the spins started along c. All the others leave it out. With Pa to Cm we haven't tested the coupling's effect on the formation energy against measurement, and it can differ much between functionals and between programs. The coupling's change in the states at the Fermi level is only rough, above all near a band's edge, since its tetrahedra aren't corrected for the bands' curvature. The states vary steeply with energy near the Fermi level, so their average can be far from the density at that level itself.", "The hull is built from a list of measured and predicted phases of these elements, in the same method. Most of those were relaxed by a learned potential and then loosely by DFT, which in a few left the potential's cell as it was. Where a further search of such a phase's structure and magnetic order ended lower and lowers the hull, that result counts.", "The formation energy is relative to distorted δ-Pu (not its usual form, antiferromagnetic in r²SCAN, unlike the real metal) and ferromagnetic fcc Ni.", "Learned potentials relaxed some other structures of this formula and put them higher, and DFT didn't calculate them, so one may still be lower. The nearest are in space groups P6_3/mmc and P6/mmm, and are estimated to lie about 45 and 210 meV per atom higher.", "The relaxed crystal is itself among the listed phases, and the Materials Project or the COD lists a sample in its space group.", "Relaxing the crystal in its magnetic order failed or led to another order, so its structure is not its own minimum."]}, "run_times": {"relaxation_and_ground_state": ["r²SCAN single point, 9 runs (spin-polarised): from 12 s (6 atoms, 5×5×5 k-mesh) to 4.1 min (12 atoms, 256 k-points, light settings) on 4 vCPUs (AMD EPYC), summing to 8.1 min.", "r²SCAN single point, 3 runs (12 atoms, 490 k-points, spin-polarised): 39 s to 3.3 min each on 16 vCPUs (AMD EPYC), summing to 7.1 min.", "r²SCAN relaxation (6 atoms, 432 k-points, spin-polarised, 6 steps): 59 s on 4 vCPUs (AMD EPYC).", "r²SCAN relaxation, 4 runs (12 atoms, spin-polarised, 7 steps): from 1.7 min (216 k-points) to 11 min (490 k-points) on 16 vCPUs (AMD EPYC), summing to 21 min.", "r²SCAN single point with band energies (12 atoms, 490 k-points, bands at 246 k-points, spin-polarised): 76 s on 16 vCPUs (AMD EPYC).", "r²SCAN single point with density of states (12 atoms, 108 k-points, 864-point k-mesh for the density of states, spin-polarised): 27 s on 16 vCPUs (AMD EPYC).", "r²SCAN+SOC single point with density of states (12 atoms, 108 k-points, 864-point k-mesh for the density of states): 12 min on 16 vCPUs (AMD EPYC).", "Together these used 12 vCPU-hours."]}}